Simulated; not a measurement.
{"formula": "TlSn5Br12", "space_group": "C2/m", "property": "plasma frequency and Fermi velocity", "method": {"name": "r²SCAN+rVV10", "program": "The DFT code and BoltzTraP2 26.3.1", "known_error": "In our tests on 28 metals, its plasma frequencies missed the measured ones by 13% in the median and were mostly too high, most of all in the magnets Fe and FeSn, at 1.7 and 2.6 times the measured."}, "notes": ["BoltzTraP2 interpolated the bands from 277 irreducible k-points. The sums over the Fermi surface are at 300 K, without spin–orbit coupling. The plasma frequency is Drude's, unscreened. All electrons are taken to have one mean free path λ, which isn't calculated. Correlations that make electrons heavier are left out.", "These are the figures of the magnetic order that is given, and can change much with that order.", "The remaining notes are on the crystal's structure and ground state.", "Without a U, r²SCAN+rVV10 can turn an insulating oxide or halide with moments into a metal.", "r²SCAN+rVV10 can give a metal moments that are too large, or that the real one lacks, and can choose the wrong order."], "caution": "Some of these results are doubtful; see the notes after them.", "values": {"plasma_frequency_eV": 0.29, "rms_fermi_velocity_1e5_m_per_s": 0.7, "resistivity_times_mean_free_path_1e-16_ohm_m2": 424, "lowest_plasma_frequency_eV": 0.19, "highest_plasma_frequency_eV": 0.38, "resistivity_times_mean_free_path_along_best_axis_1e-16_ohm_m2": 267, "resistivity_times_mean_free_path_along_worst_axis_1e-16_ohm_m2": 887, "spin_polarisation_of_current_percent": -97}, "structure": {"cell": {"a": 7.566, "b": 13.084, "c": 12.626, "beta": 101.56}, "sites": [["Tl", "2a", 0, 0, 0], ["Sn", "2d", 0, 0.5, 0.5], ["Sn", "4g", 0, 0.3338, 0], ["Sn", "4h", 0, 0.1654, 0.5], ["Br", "4i", 0.1241, 0, 0.3642], ["Br", "4i", 0.3298, 0, 0.8663], ["Br", "8j", 0.1223, 0.3321, 0.3703], ["Br", "8j", 0.232, 0.1882, 0.1323]], "relaxed_in": "r²SCAN+rVV10", "starting_structure": "a calculated one from the Alexandria database"}, "ground_state": {"method": "r²SCAN+rVV10", "program": "dft", "energy_above_hull_meV_per_atom": 92, "magnetic_order": "ferromagnetic", "kind_of_order_is_decided_in_this_method": false}, "notes_on_the_results": {"notes": ["The plasma frequency is 0.38 eV along a, 0.28 along b and 0.19 normal to the ab plane, with a root mean square of 0.29.", "The resistivity times λ is 267 × 10⁻¹⁶ Ω m² along a, 453 along b and 887 normal to the ab plane, with a harmonic mean of 424.", "The mean plasma frequency is 0.04 eV for the majority spin and 0.29 eV for the minority spin, which add in squares. In these sums the two spins have 0.01 and 0.22 states per eV and atom, with root-mean-square velocities of 0.45 and 0.70 × 10⁵ m/s. With one relaxation time, the current's spin polarisation is 97%, in favour of the minority spin.", "A plasma frequency under 0.2 eV may be mostly the k-mesh's noise.", "The remaining notes are on the crystal's structure and ground state.", "The magnetic order is undecided, since the lowest states are too close to rank with confidence.", "The ground state's Fermi level lies about 0.2 eV below a gap of about 1.6 eV, with 1 hole between them for every 18 atoms."]}, "run_times": {"this_property": ["r²SCAN+rVV10 single point with band energies, 5 runs (18 atoms, 168 k-points, spin-polarised): from 54 s (bands at 111 k-points) to 4.7 min (bands at 320 k-points) on 16 vCPUs (Intel Xeon), summing to 12 min.", "BoltzTraP2, band interpolation and Boltzmann transport, 3 runs (18 atoms, 4 bands): from 2 s (42 irreducible k-points) to 2 s (277 irreducible k-points) on 4 vCPUs (AMD EPYC), summing to 6 s.", "Together these used 3.1 vCPU-hours."]}}